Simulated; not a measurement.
{"formula": "CaGa4O7", "space_group": "C2/c", "property": "barrier to an ion's migration", "of": {"ion": "Ca", "charge": 2, "mechanism": "vacancy", "path": "the easiest"}, "method": {"name": "HSE06 in a supercell, on paths from nudged elastic bands in the learned potential PET-MAD", "program": "The DFT code, with UPET 0.3.1 and ASE 3.30 for the paths"}, "notes": ["The barrier is the least energy, above the lowest form of one isolated vacancy, at which the hops that were found join into an endless path. The energy to make the vacancy, its binding to other defects, and zero-point motion are left out.", "The supercell has 48 atoms and repeats every 8.7 Å, with the crystal's lattice held. The vacancy is made by removing Ca²⁺, against a uniform background charge, so no polaron goes with it. The lattice is r²SCAN's, and HSE06's own could give another barrier. The potential has no notion of charge, so its own energies may be those of another charge.", "The potential's own figures and the size corrections come from structures that the learned potential PET-MAD relaxed and DFT didn't. The potential was trained on r²SCAN, and has no notion of charge.", "Each energy has its own size correction, for the strain between the defect and its periodic copies, which the potential finds in a cell of 288 atoms. By a sum over point charges, the charge's interaction with its copies makes the barrier too high by about 1.6 eV divided by the static permittivity, which wasn't calculated.", "HSE06 samples the supercell's whole zone with one special k-point.", "The search follows a limited number of forms and hops, and can miss a lower path.", "Fixed settings of the search for hops, unless a run says otherwise: BFGS relaxes the defect's forms to 0.015 eV/Å or for 150 steps, whichever comes first. Each hop is first relaxed halfway along, in up to 5 of the roomiest ways past the atoms in between. Only hops that may bear on a barrier, and a few more, get a band, by one of those ways. Another way gets one only if its middle lies below that band's top, so a lower way can be missed. A band starts with 5 to 9 images between its ends, and has springs of 1 eV/Å² and the improved tangent. FIRE moves it to 0.3 eV/Å or for 25 steps, and then, with its top image climbing and looser limits for the others, to 0.04 eV/Å or for 80 steps. A band that passes a resting place is split there. A top image that hasn't settled is then moved on its own, by BFGS. A hop is given up if its ends relax to other places, if over 0.12 eV/Å is left on its top image, or if an atom jumps over 2.2 Å between images. In a larger cell BFGS relaxes each form and saddle to 0.01 eV/Å or for 110 steps, with a saddle kept from moving along its band. Any band still running 120 minutes into the search is stopped, and so is any relaxation at 180 minutes.", "Fixed settings of DFT's correction of a hop: it takes up to 10 quasi-Newton steps, which start from the potential's force constants and move no atom over 0.2 Å. They end once the next is predicted to change the energy by under 0.02 eV, or 0.06 after the last that is allowed, and that change is added. A saddle whose first forces reach 0.15 eV/Å (rms) is also tested by a step off it, if any step is left. HSE06 takes its own such steps after the semilocal functional's, from that one's geometry and force constants wherever it has settled the cell.", "The remaining notes are on the crystal's structure and ground state.", "The gap in r²SCAN is typically 20 to 30% too narrow, by our tests."], "caution": "Some of these results are doubtful; see the notes after them.", "structure": {"cell": {"a": 13.113, "b": 9.119, "c": 5.617, "beta": 104.78}, "sites": [["Ca", "4e", 0, 0.2066, 0.25], ["Ga", "8f", 0.121, 0.4365, 0.7447], ["Ga", "8f", 0.16, 0.0852, 0.8134], ["O", "4e", 0, 0.464, 0.25], ["O", "8f", 0.1136, 0.25, 0.6355], ["O", "8f", 0.1141, 0.0659, 0.0935], ["O", "8f", 0.1929, 0.4384, 0.0801]], "relaxed_in": "r²SCAN", "starting_structure": "a measured one from the Crystallography Open Database"}, "values": {"barrier_eV": 3.39, "path_crosses_the_crystal": "along c", "hops_calculated_in_DFT": [{"between": "two Ca sites", "length_Å": 4.7, "direction": "in the bc plane", "saddle_above_the_lowest_form_eV": 3.39}, {"between": "two Ca sites", "length_Å": 5.62, "direction": "along c", "saddle_above_the_lowest_form_eV": 3.76}], "neighbours_of_the_moving_ion": {"at_the_limiting_saddle": "4 O at 2.17 to 2.41 Å and 4 Ga at 2.82 to 2.97 Å", "nearest_other_atom_there": "O at 2.95 Å", "nearest_O_there_had_they_not_moved": "1.57 to 2.73 Å", "nearest_O_when_it_is_on_its_lattice_site": "5 at 2.31 to 2.35 Å"}, "size_correction_in_the_barrier_eV": 0.23, "by_the_learned_potential_alone": {"barrier_eV": 3.27, "energies_along_the_limiting_hop_without_size_correction_eV": [0.01, 0.3, 1.05, 1.92, 2.63, 3.04, 2.6, 1.89, 1.03, 0.28, 0.0], "limiting_hop_bows_by_Å": 0.2}}, "ground_state": {"method": "r²SCAN", "program": "dft", "energy_above_hull_meV_per_atom": 0, "magnetic_order": "none"}, "notes_on_the_results": {"notes": ["For comparison, r²SCAN by the DFT code puts the limiting saddle 3.33 eV above the same form of the vacancy, with the same correction for the cell's size, where HSE06 has 3.39.", "On the vacancy and the saddle as r²SCAN had relaxed them, HSE06 found forces of 0.08 and 0.08 eV/Å (rms), for which the change from relaxing, under 0.02 eV, was only estimated.", "Of 3 candidate hops, the potential has a finished band for 2. Those with no finished band include one of 6.04 Å in the bc plane, whose roughly relaxed middle lies at 4.17 eV.", "The potential's own barrier is rough, as any over 3 eV is, since a potential learns few cells that are so squeezed.", "In the supercell the potential has 3.04 eV for the saddle that limits its own easiest path, and on the same structures, with no atom moved, a second potential, PET-OMat, has 2.97 eV."]}, "run_times": {"this_property": ["HSE06 single point, 5 runs: from 18 s (24 atoms, 12 k-points) to 37 s (47 atoms, 1 k-point, charged cell) on 16 vCPUs (AMD EPYC), summing to 2.2 min.", "r²SCAN single point, 12 runs: from 7 s (24 atoms, 12 k-points) to 15 s (47 atoms, 1 k-point, charged cell) on 4 vCPUs (AMD EPYC), summing to 2.3 min.", "The learned potential PET-MAD, relaxations and nudged elastic bands for a vacancy's hops, then single points of the smaller cell in PET-OMat (47 atoms, at least 2 paths, minima and saddles relaxed again with 287 atoms): 7.9 min on 16 vCPUs (AMD EPYC).", "The learned potential PET-MAD, finite-difference Hessian to precondition DFT's steps, 3 runs (47 atoms): 40 to 41 s each on 4 vCPUs (AMD EPYC), summing to 2.0 min.", "Together these used 3.0 vCPU-hours."]}}